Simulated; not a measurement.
{"formula": "MgAl2C2", "space_group": "P-3m1", "property": "Raman spectrum", "method": {"name": "harmonic modes at Γ, from force constants, Born charges and Raman tensors by perturbation theory in r²SCAN, with Placzek's formula for a powder's areas at 532 nm and 300 K, off resonance", "program": "The DFT code, with our own scripts for the modes, their symmetries and their areas", "known_error": "In our tests on 40 insulators, half of 110 measured Raman lines were met within 1.4%, and nine in ten within 7%; the line of largest area was the one that is measured strongest in 8 of 10 crystals (whose spectra we took from memory), and no efficiency was set against a measured one."}, "notes": ["Strongest means of largest area. Widths aren't calculated, and a narrow line may stand taller.", "Only a few kinds of bond are examined in naming a mode's motion, so it may also stretch others.", "The remaining notes are on the crystal's structure and ground state.", "The gap in r²SCAN is typically 20 to 30% too narrow, by our tests."], "structure": {"cell": {"a": 3.373, "c": 5.785}, "sites": [["Mg", "1a", 0, 0, 0], ["Al", "2d", "1/3", "2/3", 0.3506], ["C", "2d", "1/3", "2/3", 0.7296]], "relaxed_in": "r²SCAN", "starting_structure": "a measured one from the Crystallography Open Database"}, "values": {"lines_allowed_by_symmetry": 4, "strongest_line_cm-1": 388, "strongest_line_percent_of_area": 84, "strongest_line_efficiency_1e-9_per_cm_per_sr": 690, "total_efficiency_1e-9_per_cm_per_sr": 830, "lines": [{"frequency_cm-1": 314, "symmetry": "Eg", "area_percent_of_strongest": 12, "kinetic_energy_and_motion": "Al 71%, C 29%"}, {"frequency_cm-1": 388, "symmetry": "A1g", "area_percent_of_strongest": 100, "kinetic_energy_and_motion": "Al 88%"}, {"frequency_cm-1": 586, "symmetry": "A1g", "area_percent_of_strongest": 3, "kinetic_energy_and_motion": "C 88%"}, {"frequency_cm-1": 653, "symmetry": "Eg", "area_percent_of_strongest": 5, "kinetic_energy_and_motion": "C 71%, Al 29%; stretches Al–C"}], "optical_modes_by_where_symmetry_allows_them": {"Raman": "2A1g + 2Eg", "infrared": "2A2u + 2Eu"}, "mean_electronic_permittivity": 7.28}, "ground_state": {"method": "r²SCAN", "program": "dft", "energy_above_hull_meV_per_atom": 0, "magnetic_order": "none"}, "notes_on_the_results": {"notes": ["In the vibration at 388 cm⁻¹, with the largest move of an atom taken as 0.1 Å, the first-order changes of length include −0.01 to +0.16 Å for Al–C (2.00 to 2.19 Å long, and changing most at 2.19) and −0.04 Å for Mg–C (2.50 Å long).", "A separate calculation of its harmonic spectrum, by frozen waves, found no imaginary mode at its own wavevectors."]}, "run_times": {"this_property": ["r²SCAN DFPT Γ-point phonons, permittivity and Born charges with their ground state (5 atoms, 196 k-points, further k-points of its own for the field's response): 10 s on 4 vCPUs (AMD EPYC 9R45).", "r²SCAN DFPT Raman tensors and χ⁽²⁾ with their ground state (5 atoms, 75 k-points, 600-point k-mesh for the density and further k-points of its own for the field's response): 22 s on 16 vCPUs (Intel Xeon).", "Together these used 6.5 vCPU-minutes."]}}